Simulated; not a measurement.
{"formula": "Ca3Ni2Sn4", "space_group": "C2/m", "property": "Bader charges", "method": {"name": "r²SCAN, with Bader's analysis of the density", "program": "our DFT code", "known_error": "In our tests on over 100 crystals, our DFT code's and VASP's mean charges of an element differed by 0.01 e in the median, and by about 0.3 e at most, in perchlorates, where our DFT code's match a calculation with all the electrons."}, "notes": ["Sites are numbered by element in the order of the structure's list, and are given only where an element's atoms differ by 0.05 e or more.", "A Bader charge is not an oxidation state: in a salt it's usually smaller, and in an alloy it also counts how the atoms share the space.", "Our own script averages the atoms' charges, and gives any maximum of the density on a bond between two like atoms of a non-metal or metalloid to those atoms.", "Electrons between the atoms, as in an electride, count as an atom's unless the density has a maximum there.", "The values leave out spin–orbit coupling."], "structure": {"cell": {"a": 11.208, "b": 4.57, "c": 8.668, "beta": 105.23}, "sites": [["Ca", "2a", 0, 0, 0], ["Ca", "4i", 0.3832, 0, 0.3113], ["Ni", "4i", 0.313, 0, 0.6347], ["Sn", "4i", 0.1078, 0, 0.4091], ["Sn", "4i", 0.2882, 0, 0.9147]], "relaxed_in": "r²SCAN", "starting_structure": "a calculated one from the Alexandria database"}, "values": {"mean_charges_e": {"Ca": 1.37, "Ni": -0.6, "Sn": -0.73}, "charges_of_unlike_sites_e": {"Sn1": -0.58, "Sn2": -0.88}, "mean_basin_volumes_Å3": {"Ca": 14.9, "Ni": 18.6, "Sn": 33.1}}, "ground_state": {"method": "r²SCAN", "program": "our DFT code", "energy_above_hull_meV_per_atom": 20, "magnetic_order": "none"}, "run_times": {"this_property": ["Our DFT code, r²SCAN single point with Bader charges (9 atoms, 480 k-points): 13 s on 16 vCPUs (AMD EPYC)."]}}